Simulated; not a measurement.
{"formula": "Ba2Re6S11", "space_group": "R-3c", "property": "band gap under pressure", "method": {"name": "r²SCAN, from cells of slightly less and more volume with the shape and atoms relaxed, at 0 K", "program": "dft", "known_error": "In our tests of r²SCAN on nine mostly stiff crystals without moments, the gap's dE/d ln V was on average 1.0 eV from the measured one and its dE/dP 7 meV per GPa, though a soft crystal's error per GPa can be many times that."}, "notes": ["The slopes leave out spin–orbit coupling, which can change them.", "The remaining notes are on the crystal's structure and ground state.", "The gap in r²SCAN is typically 20 to 30% too narrow, by our tests.", "With spin–orbit coupling a gap in r²SCAN is usually too narrow, so it needn't be nearer the real one than the gap without."], "caution": "The crystal's structure or ground state is in some doubt; see the notes after the results.", "values": {"gap_slope_with_pressure_meV_per_GPa": -45.9, "gap_slope_with_log_volume_eV": 2.72, "least_direct_gap_slope_with_log_volume_eV": 2.65, "hydrostatic_bulk_modulus_GPa": 59.4}, "structure": {"cell": {"a": 9.247, "c": 32.119}, "sites": [["Ba", "12c", 0, 0, 0.1884], ["Re", "36f", 0.0216, 0.1721, 0.4664], ["S", "12c", 0, 0, 0.0908], ["S", "18e", 0.7315, 0, 0.25], ["S", "36f", 0.0133, 0.3872, 0.1968]], "relaxed_in": "r²SCAN", "starting_structure": "a measured one from the Crystallography Open Database"}, "ground_state": {"method": "r²SCAN", "program": "dft", "energy_above_hull_meV_per_atom": 0, "band_gap_eV": 1.57, "band_gap_with_spin_orbit_eV": 1.47, "magnetic_order": "none"}, "notes_on_the_results": {"notes": ["With 2% less and more volume (steps of 0.02 in ln V), and the shape and atoms relaxed, the pressure changes by +1.26 and −1.12 GPa, which is a bulk modulus of 59.4 GPa. Each 1% of volume changes a by 0.44% and c by 0.11%.", "The r²SCAN gap changes by −55 meV when squeezed and by +54 meV when stretched, so dE/d ln V is 2.72 eV and dE/dP is −45.9 meV per GPa.", "The least direct gap changes by −55 meV when squeezed and by +51 meV when stretched, so its dE/d ln V is 2.65 eV and its dE/dP is −44.6 meV per GPa.", "The remaining notes are on the crystal's structure and ground state.", "The ground state's band edges weren't searched for again with spin–orbit coupling, so its gap with that may be too wide."]}, "run_times": {"this_property": ["r²SCAN relaxation in a fixed cell, 5 runs (38 atoms, 4×4×4 k-mesh): from 10 s (1 step) to 60 s (5 steps) on 16 vCPUs, summing to 2.4 min.", "r²SCAN single point with band energies, 3 runs (38 atoms, 16 k-points, bands at 25 k-points): 10 to 33 s each on 16 vCPUs, summing to 53 s.", "Together these used 52 vCPU-minutes."]}}